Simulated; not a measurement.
{"formula": "NaLuS2", "space_group": "R-3m", "property": "surface energy and band edges", "of": {"face": "(1 0 -1 4)", "termination": "S, with NaLu at 0.10 Å beneath it as cut"}, "method": {"name": "r²SCAN on a slab, with HSE06 for the band edges that are marked so", "program": "dft", "known_error": "In our tests on ten faces, ionisation energies were on average 0.4 eV off in HSE06 and 0.8 in r²SCAN, and up to 1.1 and 1.7 too low (MgO), and seven faces' affinities 0.3 and 0.4 eV off on average, and up to 0.9 and 1.2; the surface energy is untested."}, "notes": ["The cut breaks 6.4 Lu–S (2.69 Å) and 6.4 Na–S (2.89 Å) bonds per nm², for the two new faces together.", "The slab is bare and stoichiometric. A learned potential (PET-OMat) chose its cut and starting positions, from which r²SCAN relaxed it, with its middle held. A reconstruction may have been missed.", "The remaining notes are on the crystal's structure and ground state.", "The gap in r²SCAN is typically 20 to 30% too narrow, by our tests."], "values": {"surface_energy_J_per_m2": 0.53, "ionisation_energy_eV": 5.42, "electron_affinity_eV": 2.75, "ionisation_energy_hse06_eV": 5.78, "electron_affinity_hse06_eV": 2.51, "gap_at_face_eV": 2.68, "tensile_surface_stress_averaged_over_directions_N_per_m": 0.8, "outer_atoms_move_out_from_slab_middle_A": {"S": 0.05}}, "structure": {"cell": {"a": 3.886, "c": 19.825}, "sites": [["Na", "3a", 0, 0, 0], ["Lu", "3b", 0, 0, 0.5], ["S", "6c", 0, 0, 0.2414]], "relaxed_in": "r²SCAN", "starting_structure": "a measured one from the Crystallography Open Database", "slab": {"atoms": 32, "thickness_A": 22.3, "surface_cell": {"a": 3.89, "b": 7.99, "gamma": 90.0}}}, "ground_state": {"method": "r²SCAN", "program": "dft", "energy_above_hull_meV_per_atom": 0, "magnetic_order": "none"}, "run_times": {"this_property": ["The learned potential PET-OMat, first guess at the structure, which DFT may not use (4 atoms): 6 s on 4 vCPUs (AMD EPYC).", "The learned potential PET-OMat, screening and relaxations of candidate slabs, 3 runs (at most 128 atoms): from 20 s (1 face) to 2.4 min (13 faces) on 16 vCPUs, summing to 3.3 min.", "r²SCAN relaxation in a fixed cell, 6 runs (cell with vacuum): from 7 s (24 atoms, 15 k-points, 4 steps) to 43 s (40 atoms, 9 k-points, 5 steps) on 16 vCPUs, summing to 2.4 min.", "r²SCAN single point, 8 runs: from 10 s (4 atoms, 162 k-points) to 51 s (24 atoms, 18 k-points, cell with vacuum) on 4 vCPUs (Intel Xeon), summing to 3.6 min.", "r²SCAN single point, 4 runs (cell with vacuum): from 14 s (40 atoms, 4 k-points) to 26 s (40 atoms, 9 k-points) on 16 vCPUs, summing to 74 s.", "r²SCAN single point with band energies, 3 runs (cell with vacuum): from 25 s (24 atoms, 18 k-points, bands at 26 k-points) to 86 s (56 atoms, 9 k-points, bands at 20 k-points) on 16 vCPUs (Intel Xeon), summing to 2.5 min.", "r²SCAN single point with band energies (4 atoms, 108 k-points, bands at 1 k-point): 6 s on 4 vCPUs (Intel Xeon).", "HSE06 single point, 4 runs: from 12 s (4 atoms, 108 k-points) to 90 s (40 atoms, 4 k-points, cell with vacuum) on 16 vCPUs (Intel Xeon), summing to 3.2 min.", "Together these used 3.6 vCPU-hours.", "These runs were for 3 cuts of its faces together."]}}